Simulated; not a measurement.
{"formula": "K2CeAlSi4O12", "space_group": "C2/c", "property": "effective masses", "method": {"name": "r²SCAN+U without spin–orbit coupling or phonons, as the bare bands' conductivity masses, averaged over each edge's carriers at 300 K", "program": "The DFT code and BoltzTraP2 26.3.1"}, "notes": ["A carrier's mass is the harmonic mean over directions.", "The distance to the next band is the least at one k-point, among the states within 0.1 eV of the edge.", "A density-of-states mass is that of one band with both spins which would hold as many carriers.", "The moments are held in their order, which a real crystal may have lost at 300 K. Another order, even of nearly the same energy, can halve or double a heavy mass.", "Values are capped at 50 mₑ. A heavier mass is only rough, and the interpolation's noise can make it far too light.", "These masses can depend strongly on the U, and with the same U two codes differed by a quarter in one of our tests. Real carriers in such a crystal may hop as small polarons, which are left out.", "Coordinates of k are in the reciprocal axes of the conventional cell.", "The remaining notes are on the crystal's structure and ground state.", "In our tests on UO₂, CeO₂ and CeF₃, the gap in r²SCAN+U was about 1 to 3 eV too narrow (against the measured gaps in Chen and Kaltsoyannis, J. Phys. Chem. C 126, 11426, 2022; Lukens et al., Chemical Science, 2023; and Itoh et al., Journal of Luminescence, 2009).", "r²SCAN+U can choose the wrong magnetic order, or give one to a crystal that really has none."], "caution": "Some of these results are doubtful; see the notes after them.", "structure": {"cell": {"a": 26.852, "b": 7.381, "c": 14.95, "beta": 123.52}, "sites": [["K", "8f", 0.039, 0.2352, 0.4674], ["K", "8f", 0.1929, 0.0056, 0.9736], ["Ce", "8f", 0.2305, 0.2094, 0.7509], ["Al", "8f", 0.0714, 0.1848, 0.7294], ["Si", "8f", 0.0606, 0.2637, 0.9219], ["Si", "8f", 0.1174, 0.149, 0.1597], ["Si", "8f", 0.1577, 0.4818, 0.2915], ["Si", "8f", 0.162, 0.4655, 0.5025], ["O", "8f", 0.0091, 0.2997, 0.6272], ["O", "8f", 0.0719, 0.1452, 0.8444], ["O", "8f", 0.0749, 0.0198, 0.1763], ["O", "8f", 0.0887, 0.1426, 0.0307], ["O", "8f", 0.0926, 0.4611, 0.948], ["O", "8f", 0.1096, 0.3565, 0.1897], ["O", "8f", 0.1362, 0.3079, 0.7676], ["O", "8f", 0.1654, 0.4, 0.3997], ["O", "8f", 0.168, 0.2862, 0.5685], ["O", "8f", 0.1864, 0.0904, 0.2264], ["O", "8f", 0.2094, 0.3752, 0.0665], ["O", "8f", 0.2216, 0.4847, 0.3056]], "relaxed_in": "r²SCAN+U (U = 1 eV on Ce)", "starting_structure": "a calculated one from the Materials Project"}, "values": {"electron_mass_mₑ": 49, "electron_masses_by_direction_mₑ": {"along b": 18, "at 4° from c": "over 50", "at 4° from the normal to the bc plane": "over 50"}, "electron_density_of_states_mass_mₑ": 12, "effective_density_of_conduction_states_at_300_K_per_cm3": 1e+21, "conduction_bottom_at": "Γ", "distance_to_the_next_conduction_band_of_its_spin_eV": 0.0, "distance_to_the_conduction_bottom_of_the_other_spin_eV": 0.05, "hole_mass_mₑ": "over 50", "hole_masses_by_direction_mₑ": {"along b": 33, "along c": "over 50", "normal to the bc plane": "over 50"}, "hole_density_of_states_mass_mₑ": 14, "effective_density_of_valence_states_at_300_K_per_cm3": 1.3e+21, "valence_top_at": "zone-boundary point k = (1, 0, 0)", "distance_to_the_next_valence_band_of_its_spin_eV": 0.0, "distance_to_the_valence_top_of_the_other_spin_eV": "over 3"}, "ground_state": {"method": "r²SCAN+U", "program": "dft", "energy_above_hull_meV_per_atom": 0, "magnetic_order": "ferromagnetic", "kind_of_order_is_decided_in_this_method": false}, "notes_on_the_results": {"notes": ["Electrons, whose edge lies at Γ: 18.0 mₑ along b, 320 at 4° from c and 400 at 4° from the normal to the bc plane, with a harmonic mean of 49.0. Their density-of-states mass, that of one band with both spins which would hold as many carriers as all their valleys do, is 11.8 mₑ. At the edge's own wavevector, the next band of its spin lies 0.01 eV higher. Among the states within 0.1 eV of the edge, that vertical distance falls to zero. The other spin's edge lies about 0.05 eV higher.", "The valence band comes within 0.02 eV of its top at Γ too.", "Holes, whose edge lies at the zone-boundary point k = (1, 0, 0): 33.2 mₑ along b, 11000 along c and over 44000 normal to the bc plane, with a harmonic mean of 99. Their band comes within 0.02 eV of that edge at Γ, where the gap counts as direct. Their density-of-states mass, that of one band with both spins which would hold as many carriers as all their valleys do, is 13.7 mₑ. Two bands of one spin meet at the edge, to within 5 meV. The other spin's edge lies about 3.06 eV lower.", "The gap of these bands, 2.03 eV, is well under HSE06's, 3.57, so their edges may be other states than the real ones, or have other shapes.", "The conduction band may be cerium's 4f, which r²SCAN misplaces.", "The remaining notes are on the crystal's structure and ground state.", "The magnetic order is undecided, since the lowest states are too close to rank with confidence."], "on_the_method": {"known_error": "We have no test on magnets or on bands as narrow as its electrons' and holes', whose masses depend strongly on the functional and the U, and whose real carriers often hop as small polarons."}}, "run_times": {"this_property": ["r²SCAN+U single point with band energies, 6 runs (80 atoms, 40 k-points, spin-polarised): from 4.9 min (bands at 1 k-point) to 33 min (bands at 320 k-points) on 16 vCPUs (AMD EPYC), summing to 1.8 h.", "BoltzTraP2, band interpolation and Boltzmann transport (80 atoms, 20 bands, 292 irreducible k-points): 4 s on 4 vCPUs (Intel Xeon).", "Together these used 29 vCPU-hours."]}}